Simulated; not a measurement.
{"formula": "La3Mg2In3", "space_group": "Immm", "property": "relaxed structure and formation energy", "method": {"name": "r²SCAN", "program": "dft", "known_error": "On alloys and other crystals with few anions or none in our tests, it missed measured formation enthalpies by 0.05 eV per atom and volumes by 1.5% on average. Its competing phases and elements may have used any of our builds. Put on one zero, their energies agreed within 0.13 meV per atom in nine of ten, but about one magnetic run in fifty ended in another state."}, "notes": ["A learned potential took the relaxation's first steps, and DFT finished it. No distortion of lower symmetry was looked for, except any that an order of spins or orbitals brings, so the crystal may be unstable against one.", "The hull is built from a list of measured and predicted phases of these elements, in the same method. Most of those were relaxed by a learned potential and then loosely by DFT, which in a few left the potential's cell as it was.", "The states at the Fermi level are averaged over about 0.1 eV.", "A label such as La1 counts that element's sites, in the structure's order.", "The formation energy is relative to double hcp La, hcp Mg and tetragonal In.", "Our list of phases has no other structure of this formula, so none was compared."], "caution": "Some of these results are doubtful; see the notes after them.", "structure": {"cell": {"a": 4.716, "b": 5.093, "c": 18.727}, "sites": [["La", "2a", 0, 0, 0], ["La", "4j", 0.5, 0, 0.3685], ["Mg", "4i", 0, 0, 0.2448], ["In", "2c", 0.5, 0.5, 0], ["In", "4j", 0.5, 0, 0.1451]], "relaxed_in": "r²SCAN", "before_relaxation": {"source": "a calculated one from the Alexandria database", "space_group": "Immm", "cell": {"a": 4.727, "b": 5.108, "c": 18.671}, "sites": [["La", "2a", 0, 0, 0], ["La", "4j", 0.5, 0, 0.3675], ["Mg", "4i", 0, 0, 0.2443], ["In", "2c", 0.5, 0.5, 0], ["In", "4j", 0.5, 0, 0.1423]]}}, "values": {"formation_energy_eV_per_atom": -0.455, "energy_above_hull_meV_per_atom": 116, "cohesive_energy_eV_per_atom": 3.26, "band_gap_eV": 0.0, "states_at_fermi_level_per_eV_per_atom": 0.52, "unenhanced_sommerfeld_coefficient_mJ_per_K2_per_mol_of_atoms": 1.22, "density_g_per_cm3": 5.98, "volume_Å3_per_atom": 28.11, "magnetic_order": "antiferromagnetic", "kind_of_order_is_decided_in_this_method": true, "net_moment_μB_per_formula_unit": 0.0, "dimensions_of_bonding": 3, "is_polar": false, "nearest_neighbours_Å": {"Mg–In": 3.01, "La–Mg": 3.31, "La–In": 3.41}, "neighbours": {"La1": "8 In (4 at 3.47 and 4 at 3.60 Å) and 4 La at 3.54 Å [cuboctahedron]", "La2": "4 Mg (2 at 3.31 and 2 at 3.32 Å), 6 In (2 at 3.41 and 4 at 3.48 Å) and 2 La at 3.54 Å [cuboctahedron]", "Mg": "4 In (2 at 3.01 and 2 at 3.28 Å), 4 La (2 at 3.31 and 2 at 3.32 Å) and 4 Mg at 3.48 Å [cuboctahedron]", "In1": "8 La (4 at 3.41 and 4 at 3.47 Å) and 4 In at 3.72 Å [cuboctahedron]", "In2": "4 Mg (2 at 3.01 and 2 at 3.28 Å), 6 La (4 at 3.48 and 2 at 3.60 Å) and 2 In at 3.72 Å"}, "lowest_mixture_of_other_formulas": [{"formula": "LaMgIn", "space_group": "P-62m", "share_of_atoms": 0.75, "formation_energy_eV_per_atom": -0.542, "structure_is_by_analogy": true}, {"formula": "LaIn", "space_group": "I4/mmm", "share_of_atoms": 0.25, "formation_energy_eV_per_atom": -0.66, "structure_is_from": "our own calculations"}], "energy_above_that_mixture_meV_per_atom": 116}, "notes_on_the_results": {"notes": ["DFT often gives a metal weak moments that the real one lacks, so this one's may not be real."]}, "run_times": {"relaxation_and_ground_state": ["The learned potential PET-MAD, first guess at the structure, which DFT may not use (8 atoms): 15 s on 4 vCPUs (AMD EPYC).", "r²SCAN single point, 6 runs (8 atoms): from 9 s (200 k-points, light settings) to 28 s (240 k-points, spin-polarised, light settings) on 4 vCPUs (Intel Xeon), summing to 2.0 min.", "r²SCAN single point, 6 runs (spin-polarised): from 11 s (16 atoms, 100 k-points, light settings) to 32 s (16 atoms, 196 k-points) on 16 vCPUs (Intel Xeon), summing to 2.5 min.", "r²SCAN relaxation (8 atoms, 160 k-points, spin-polarised, 6 steps): 30 s on 16 vCPUs (Intel Xeon).", "r²SCAN single point with band energies (16 atoms, 196 k-points, bands at 126 k-points, spin-polarised): 90 s on 16 vCPUs (Intel Xeon).", "Together these used 80 vCPU-minutes."]}}